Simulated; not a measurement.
{"formula": "SrSn2Cl6·5H2O", "space_group": "C2/c", "property": "point defect", "of": {"defect": "O vacancy", "site": ["O", "4e", 0, 0.218, 0.25]}, "method": {"name": "r²SCAN+rVV10 supercell at one k-point, searched from several starting structures in PBEsol, corrected for its size, and set against HSE06's band edges", "program": "VASP 6.6.1, with our DFT code for the band edges and the permittivity, and pydefect 0.10.1 for the correction", "known_error": "Seven anion vacancies' levels were 0.6 eV from measured ones on average; formation energies were 0.5 eV off for Schottky and Frenkel pairs, nearly all in halides, and a like calculation of neutral oxygen vacancies was 0.8 eV off."}, "notes": ["Charges from +2 to 0 were calculated, in a supercell of 96 atoms whose images lie 10.6 Å apart. There, at one mean-value k-point, away from Γ, VASP relaxed ten defect structures with PBEsol, and then, with r²SCAN+rVV10, the best at each charge that the defect held. A relaxation stops, often at its first step in the second functional, once it is predicted to gain under 4 meV more in the first or 8 meV in the second, and that gain is counted. One that runs out of steps may have up to 50 meV left. The size correction (after Kumagai and Oba) uses a static permittivity of 9.8 to 15.2 by axis.", "The remaining notes are on the crystal's structure and ground state.", "The gap in r²SCAN+rVV10 is typically 20 to 30% too narrow, by our tests."], "caution": "Some of these results are doubtful; see the notes after them.", "values": {"host_band_gap_eV": 4.82, "stable_charges": [2, 0], "further_charges_may_be_stable": true, "transition_levels": [{"charges": "+2/0", "above_valence_band_eV": 1.13, "below_conduction_band_eV": 3.69}], "formation_energy_with_fermi_level_at_valence_band_top_eV": {"+2": -1.35, "0": 0.91}, "formation_energy_with_fermi_level_in_mid_gap_eV": 0.91, "growth_for_these_energies": {"chemical_potentials_from_elements_at_0_K_eV": {"O": -2.52}, "in_equilibrium_with": ["solid SnCl₂ from the Materials Project", "solid SnCl₂·2H₂O from the Materials Project", "solid SnO₂ from the Materials Project", "solid SnCl₄·5H₂O from the Materials Project"]}}, "structure": {"cell": {"a": 14.737, "b": 11.898, "c": 8.95, "beta": 115.77}, "sites": [["Sr", "4e", 0, 0.0076, 0.25], ["Sn", "8f", 0.1331, 0.3954, 0.9806], ["O", "4e", 0, 0.218, 0.25], ["O", "8f", 0.0757, 0.0911, 0.5627], ["O", "8f", 0.1822, 0.0737, 0.3152], ["H", "8f", 0.0573, 0.2673, 0.2741], ["H", "8f", 0.0567, 0.1702, 0.5439], ["H", "8f", 0.1489, 0.0936, 0.6241], ["H", "8f", 0.1861, 0.117, 0.2259], ["H", "8f", 0.2226, 0.1152, 0.4157], ["Cl", "8f", 0.0576, 0.3668, 0.5935], ["Cl", "8f", 0.1416, 0.1739, 0.9634], ["Cl", "8f", 0.1909, 0.3592, 0.3004]], "relaxed_in": "r²SCAN+rVV10", "starting_structure": "a calculated one from the Materials Project"}, "ground_state": {"method": "r²SCAN+rVV10", "program": "our DFT code", "energy_above_hull_meV_per_atom": 2, "magnetic_order": "none"}, "notes_on_the_results": {"notes": ["Aligned by the mean electrostatic potential, HSE06's valence-band top lies 0.34 eV below r²SCAN+rVV10's, and its conduction-band bottom 0.26 eV above r²SCAN+rVV10's, whose gap is 4.22 eV with the supercell's settings. These values leave out spin–orbit coupling, which narrows the ground state's gap by 0.09 eV. Unless it is said below, a deep level stays put while those edges move, so its depth changes by that edge's shift.", "The level (+2/0) takes more than one electron at once (negative U), and there the charge +1 lies 0.11 eV higher with its electron self-trapped (and its self-interaction taken out).", "At a charge of +2, one Cl atom nearby moves 1.2 Å, and then has 3 H at 2.18 to 2.60 Å and 1 Sn at 2.47 Å, while one other Cl atom moves 0.7 Å. At a charge of 0, its 2 nearest H (at first 0.97 Å away) move about 0.55 Å inwards.", "By these energies the crystal can't form from Cl₂, H₂ and O₂ at 1000 K and 1 bar (−1.20 eV for Cl, −0.71 eV for H and −1.10 eV for O), so, of the growths that its competing phases allow, the one that needs the least of those gases is taken, whether or not it is the best. These energies put the crystal 2 meV per atom above its competing phases of other formulas, which is within the functional's error, so it is taken as level with them, which narrows the chemical potentials' range or fixes them.", "The following capture's numbers are only for information, and aren't settled, since one of its two states is never stable. At a charge of +1 the defect can capture a hole from the valence-band top, which frees 1.24 eV. The atoms then move, by 5.1 amu^½ Å in mass-weighted distance, and give 1.28 eV to phonons, which is more than that, so it gives off no light. Of that relaxation, 0.47 eV is the correction for the cell's size, mostly for the ions' polarisation beyond it. The motion and its forces are only those within the cell. By the forces that set off that motion, the phonons' mean energy is 38 meV, and so the Huang–Rhys factor is 34. The two states' parabolas cross 0.00 eV up, which is the classical barrier to capture without light. Any error in HSE06's gap passes into these energies. This capture is at the level (+2/+1), 1.24 eV above the valence-band top and 3.58 eV below the conduction-band bottom. That isn't among the levels above, since the state at a charge of +1 misses being stable by 0.11 eV where it comes nearest. In that state the electron traps itself. 38% of its orbital is on one Sn, with 51% in all on five Cl nearby. The Sn's 6 bonds to Cl, of 2.44 to 2.50 Å, lengthen by between 0.08 and 0.27 Å.", "It didn't settle on every site, so a lower one may have been missed. No run was made at a negative charge, since the search stops where PBEsol shows no level of the defect's own for more electrons, so such a state isn't ruled out.", "With the Fermi level at the valence-band top, the formation energy is −0.11 eV at a charge of +1. By these runs that charge is never stable.", "With the Fermi level less than 0.68 eV above the valence-band top its energy is below zero, so it would form until it had pushed the Fermi level back.", "By this method, the last hole at a charge of +2 is bound hardly more deeply, if at all, than one that traps itself in the perfect crystal, which gains 1.07 eV with its self-interaction avoided. So it may belong or pass to the host, and that charge may not be stable. Only the nearest neighbours are listed, so longer bonds may be left out. HSE06 often makes so wide a gap too narrow, by a few tenths of an eV or, in the widest, by over 2 eV, so levels may lie further from one edge or both than is given, and one just inside the true gap may be missed. The edges' error also passes into the formation energies of charged states, and of those with a shallow or localised carrier."]}, "run_times": {"this_property": ["Our DFT code, r²SCAN single point, 2 runs (48 atoms): 11 s (18 k-points) and 36 s (75 k-points) on 16 vCPUs.", "Our DFT code, r²SCAN single point with band energies, 3 runs (48 atoms, 18 k-points): from 26 s (bands at 45 k-points) to 37 s (bands at 75 k-points) on 16 vCPUs (AMD EPYC), summing to 93 s.", "Our DFT code, HSE06 single point with band energies (48 atoms, 12 k-points, bands at 4 k-points): 3.1 min on 32 vCPUs (AMD EPYC).", "Our DFT code, r²SCAN single point with band energies (48 atoms, 36 k-points, bands at 4 k-points): 13 s on 16 vCPUs (AMD EPYC).", "Our DFT code, r²SCAN DFPT Γ-point phonons, permittivity and Born charges with their ground state (48 atoms, 18 k-points, further k-points of its own for the field's response): 2.3 min on 16 vCPUs (AMD EPYC).", "pydefect, finite-size charge corrections, 15 runs: 2 to 7 s each on 4 vCPUs, summing to 58 s.", "Its runs, timed or not, include those on the perfect crystal, and any on an element, but not those behind its hull of competing phases."]}}